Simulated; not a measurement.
{"material": "A free film of monoclinic (P2₁/c) HfO2 with (010) faces, 6 layers of cations thick, at its crystal's own lattice, with 4 × (H2O taken up) on each face of the cell", "series": ["A free film of HfO2 with faces that come from the fluorite cube's {100}, 6 layers of cations thick, at its crystal's own lattice, with 4 × (H2O taken up) on each face of the cell. What changes is the phase and its face.", "A free film of monoclinic (P2₁/c) HfO2 with (010) faces, 6 layers of cations thick, at its crystal's own lattice, with both faces ended alike. What changes is the ending.", "A free film of monoclinic (P2₁/c) HfO2 with (010) faces, 6 layers of cations thick, at its crystal's own lattice, with n × (H2O taken up) on each face of the cell. What changes is the number n.", "A free film of a compound in the phase monoclinic (P2₁/c) with (010) faces, 6 layers of cations thick, at its crystal's own lattice, with 4 × (H2O taken up) on each face of the cell. What changes is the compound."], "method": "Plane-wave PAW DFT in VASP 6.6.1, with static nuclei and a 600 eV cutoff, on a neutral periodic film of Hf12O32H16 with 14 Å of vacuum and a dipole correction. It was cut from the crystal's r²SCAN+rVV10 structure (indexed on a cell of 5.087, 5.183 and 5.249 Å at 90.0°, 99.3° and 90.0°), with a face of 5.087 × 5.249 Å at 80.7°. Energies are on a 2×2 k-mesh that is shifted off Γ. Levels are on a 2×2 one with Γ, which can miss a band's edge, and so are HSE06's energies, as differences from r²SCAN+rVV10's. One-shot HSE06 is HSE06's energy and levels on r²SCAN+rVV10's orbitals, without self-consistency. There is no vibrational energy, substrate or electrode. The learned potential PET-MAD, with an electrostatic term of ours, relaxed 905 arrangements of a face on 1 cut of the crystal, with the inside held, and then 48 whole films. It also relaxed 3 starts made from the forms that like films take at another thickness or strain, in a smaller cell or in a like compound. With steps from PET-MAD, r²SCAN+rVV10 relaxed 4 structures, and this is the lowest that keeps the phase. The others ended +0.00, +0.02 and +0.04 eV from it. No larger cell was searched, and no other phase unless this film or a like one fell into it. Every atom was free, with no symmetry. The other functionals' values are single points on that structure and on its crystal's. By our own marks, a film keeps its phase if at most a twentieth of its middle layers' bonds break, as few are new, and as vectors they lie within 0.42 Å of the crystal's on average. A bond that moves by over 1.2 Å counts as broken.", "known_errors": ["r²SCAN+rVV10's adsorption energies of water, with no vibrations, against 10 heats measured on oxides' powders: 39% off on average (our mark is 25%), and 10 are too large in size; the changes between them are 59% off (mark 50%), and 26 of 33 go the right way. This missed our marks.", "r²SCAN+rVV10's adsorption energies of water and ammonia, with no vibrations, against 6 from thermal desorption off single faces of TiO2 and MgO: 24% off on average (our mark is 25%), and 5 are too large in size; the changes between them are 40% off (mark 50%), and 6 of 6 go the right way. This met our marks.", "r²SCAN+rVV10's surface energies with water, against 7 measured on powders: 62% off on average (our mark is 25%), and 0 are too large in size; the changes between them are 92% off (mark 50%), and 13 of 17 go the right way. This missed our marks.", "The crystals' ionisation energies in HSE06, one-shot or self-consistent, against 9 from photoemission on oxides and GaN: 7% off on average (our mark is 10%), and 3 are too large in size; the changes between them are 71% off (mark 50%), and 24 of 27 go the right way. This missed our marks.", "A search with twice the effort, from another seed, found a lower form, by over 0.02 J/m², in 3 of 34 films with an ending or moved ions that keep their phase. The largest gain was 0.09 J/m², or 8% of their mean surface energy.", "The records give the forms so found, but a film with no such start may have missed as much.", "With hydrogen on the faces, the levels depend on which of several nearly tied arrangements is lowest. In 33 of our first 94 watered films with several forms, those within 0.1 eV of each other differed by over 0.5 eV in the vacuum's step, and by up to 1.9 eV, or 30% of an ionisation energy.", "In PBEsol, Quantum ESPRESSO's energies for each area differ from VASP's by 1.1% on average, in 82 of our bare films.", "On average over the 348 of our bare HfO2 films that had both, one-shot HSE06 differs from self-consistent HSE06 by 0.3% in the energy for each area, +0.05 eV (+0.6%) in the ionisation energy and +0.13 eV (+2.5%) in the gap.", "Another code, our DFT code, with its own PAW files, puts the polar, antipolar and tetragonal crystals' r²SCAN+rVV10 energies over the monoclinic's within 2.1 meV per cation of VASP's, and within 3.5%."], "doubts": ["Some of these results are doubtful; see the notes after them."], "thickness_at_the_crystal's_density_nm": 1.55, "r²SCAN+rVV10_phase": "Of the 42 bonds that its middle has as cut, it has broken 0, and it has made 0 new. As vectors they lie 0.01 Å from the crystal's. The coordination there is 6.8. So it keeps its phase.", "energies": {"about": "The film's energy over that of its crystal and the gases, for the area of its two faces, so it's their mean. The cell takes up 8 H2O, as free molecules at 0 K.", "surface_energy_J_per_m2": {"r²SCAN+rVV10": -1.088, "r²SCAN": -1.014, "PBEsol": -1.142, "LDA": -1.79, "one-shot HSE06": -0.79, "HSE06": -0.804}, "the_compound's_usual_phase": "monoclinic (P2₁/c)", "the_film's_energy_over_that_phase's_crystal_and_the_gases_meV_per_cation": {"r²SCAN+rVV10": -298.2, "r²SCAN": -278.0, "PBEsol": -313.1, "LDA": -490.7, "one-shot HSE06": -216.6, "HSE06": -220.4}, "coverage": "15.18 × (H2O taken up) per nm²", "energy_of_the_change_from_the_bare_film_eV": {"for": "each (H2O taken up)", "r²SCAN+rVV10": -1.186, "r²SCAN": -1.06, "PBEsol": -1.077, "LDA": -1.449, "one-shot HSE06": -0.914, "HSE06": -0.919, "methods_agree_on_the_sign": "yes"}}, "r²SCAN+rVV10_stress": {"about": "The film's stress beyond its crystal's, as the mean of its two faces. It's positive where a face would shrink, and x is along the cell's first axis.", "surface_stress_N_per_m": {"xx": -0.65, "yy": -1.37, "xy": -0.46}}, "levels_eV": {"the_top's_vacuum_over_the_bottom's": {"r²SCAN+rVV10": 0.0, "r²SCAN": 0.0, "PBEsol": 0.0, "LDA": 0.0, "HSE06": 0.0}, "about_the_edges": "Against the vacuum beside each face. The film's own edges are its last filled and first empty levels, wherever in the film they lie. The crystal's edges are those of the bulk, placed by the mean potential at the middle layers' cations, so they leave out surface states and confinement.", "the_film's_own_edges": {"r²SCAN+rVV10": {"top": {"ionisation_energy": 5.69, "electron_affinity": 0.99}, "bottom": {"ionisation_energy": 5.69, "electron_affinity": 0.99}, "gap": 4.7}, "one-shot HSE06": {"top": {"ionisation_energy": 6.43, "electron_affinity": 0.83}, "bottom": {"ionisation_energy": 6.43, "electron_affinity": 0.83}, "gap": 5.6}, "HSE06": {"top": {"ionisation_energy": 6.44, "electron_affinity": 0.92}, "bottom": {"ionisation_energy": 6.45, "electron_affinity": 0.92}, "gap": 5.53}}, "the_crystal's_edges": {"r²SCAN+rVV10": {"top": {"ionisation_energy": 5.62, "electron_affinity": 1.06}, "bottom": {"ionisation_energy": 5.62, "electron_affinity": 1.06}, "gap": 4.55}, "one-shot HSE06": {"top": {"ionisation_energy": 6.35, "electron_affinity": 0.6}, "bottom": {"ionisation_energy": 6.35, "electron_affinity": 0.6}, "gap": 5.75}, "HSE06": {"top": {"ionisation_energy": 6.37, "electron_affinity": 0.71}, "bottom": {"ionisation_energy": 6.37, "electron_affinity": 0.71}, "gap": 5.66}}, "change_in_the_crystal's_ionisation_energy_from_the_bare_film_as_the_faces'_mean": {"r²SCAN+rVV10": -2.65, "one-shot HSE06": -2.65, "HSE06": -2.65, "methods_agree_on_the_sign": "yes"}}, "r²SCAN+rVV10_structure": {"about": "Coordinations are Hoppe's effective ones, with their weighted bond lengths. An anion's charge is Bader's, with its hydrogens'. A face's anions are those down to 1.2 Å under its outer layer of cations.", "space_group_within_0.05_A": "Pc", "its_cut_leaves_two_like_faces": true, "the_crystal": {"coordination": 6.8, "bond_A": 2.125, "bader_charge_e": 2.65, "anions": ["4 O on 3 cations at 2.08 Å, -1.30 e", "4 O on 4 cations at 2.19 Å, -1.35 e"]}, "layers_of_cations_from_the_top": {"coordination": [6.8, 6.8, 6.8, 6.8, 6.8, 6.8], "bond_A": [2.12, 2.126, 2.125, 2.125, 2.126, 2.12], "bader_charge_e": [2.67, 2.65, 2.65, 2.65, 2.65, 2.67]}, "spacings_between_them_A": [2.599, 2.593, 2.591, 2.593, 2.599], "their_changes_from_the_crystal's_percent": [0.3, 0.1, 0.0, 0.1, 0.3], "each_face's_anions_and_any_foreign_ones_inside": {"top": ["1 O on 3 cations at 2.09 Å, -1.30 e", "1 OH on 1 cation at 2.06 Å, -0.67 e", "3 OH on 2 cations at 2.13 Å, -0.67 e", "2 OH2 on 0 cations, -0.01 e"], "bottom": ["1 O on 3 cations at 2.09 Å, -1.30 e", "1 OH on 1 cation at 2.06 Å, -0.67 e", "3 OH on 2 cations at 2.13 Å, -0.67 e", "2 OH2 on 0 cations, -0.01 e"]}, "cell_A": [[5.087, 0.0, 0.0], [0.849, 5.18, 0.0], [0.0, 0.0, 36.5]], "fractional_positions": {"H": "0.0157 0.6561 0.8081; 0.4203 0.3659 0.7902; 0.7345 0.3547 0.7880; 0.0592 0.5649 0.7674; 0.5378 0.0531 0.7358; 0.5616 0.4375 0.7347; 0.8743 0.7327 0.7235; 0.0963 0.3104 0.7134; 0.0960 0.8105 0.2866; 0.8740 0.2327 0.2765; 0.5614 0.9375 0.2653; 0.5376 0.5532 0.2642; 0.0591 0.0654 0.2326; 0.7345 0.8549 0.2121; 0.4204 0.8660 0.2098; 0.0156 0.1568 0.1919", "O": "0.0521 0.5008 0.7937; 0.5826 0.2862 0.7777; 0.0593 0.6466 0.7263; 0.5712 0.9606 0.7129; 0.5487 0.4721 0.7083; 0.0595 0.1545 0.7010; 0.9266 0.8317 0.6555; 0.4412 0.5165 0.6430; 0.4403 0.0123 0.6409; 0.9220 0.3328 0.6285; 0.0709 0.6600 0.5840; 0.5510 0.9787 0.5724; 0.5508 0.4787 0.5697; 0.0721 0.1604 0.5577; 0.9227 0.8333 0.5131; 0.4438 0.5156 0.5012; 0.4438 0.0156 0.4988; 0.9227 0.3333 0.4869; 0.0720 0.6604 0.4423; 0.5507 0.9788 0.4303; 0.5509 0.4787 0.4276; 0.0708 0.1600 0.4160; 0.9219 0.8328 0.3715; 0.4401 0.5123 0.3591; 0.4410 0.0166 0.3570; 0.9264 0.3318 0.3445; 0.0593 0.6545 0.2990; 0.5484 0.9722 0.2917; 0.5709 0.4606 0.2871; 0.0590 0.1466 0.2737; 0.5826 0.7863 0.2223; 0.0520 0.0014 0.2063", "Hf": "0.2778 0.7845 0.6853; 0.7109 0.2017 0.6701; 0.7212 0.7042 0.6126; 0.2733 0.2895 0.6004; 0.2747 0.7890 0.5414; 0.7202 0.2049 0.5296; 0.7202 0.7049 0.4704; 0.2746 0.2890 0.4586; 0.2731 0.7895 0.3996; 0.7210 0.2043 0.3874; 0.7107 0.7017 0.3299; 0.2776 0.2846 0.3147"}}, "notes_on_the_results": {"doubts": ["Some of its molecules are on no cation, and can turn at little cost, so its levels and the vacuum's step are those of just one of many nearly tied arrangements."]}, "run_times": ["a crystal's r²SCAN+rVV10 relaxation in VASP, with steps from PET-MAD (12 atoms): 473 s on 16 vCPUs (AMD EPYC).", "a search of the faces with the learned potential PET-MAD, 5 runs (36 to 60 atoms): 112 to 886 s each on 16 vCPUs (AMD EPYC, Intel Xeon).", "a film's r²SCAN+rVV10 relaxation in VASP, with steps from PET-MAD, 5 runs (36 to 60 atoms): 463 to 1,684 s each on 16 vCPUs (AMD EPYC, Intel Xeon).", "relaxations with the learned potential PET-MAD, 4 runs (36 to 60 atoms): 22 to 40 s each on 8 vCPUs (AMD EPYC, Intel Xeon).", "a film's single points in VASP, in r²SCAN+rVV10, r²SCAN, PBEsol and the LDA, with Bader's charges by critic2, 2 runs (36 to 60 atoms): 526 to 779 s each on 16 vCPUs (Intel Xeon).", "a film's one-shot HSE06 single point in VASP, after one in r²SCAN+rVV10, 2 runs (36 to 60 atoms): 325 to 593 s each on 16 vCPUs (AMD EPYC, Intel Xeon).", "a film's HSE06 single point in VASP, after one in r²SCAN+rVV10, 2 runs (36 to 60 atoms): 2,075 to 2,863 s each on 32 vCPUs (AMD EPYC, Intel Xeon).", "a crystal's single points in VASP, in r²SCAN+rVV10, r²SCAN, PBEsol and the LDA, with Bader's charges by critic2 (12 atoms): 205 s on 8 vCPUs (AMD EPYC).", "a crystal's one-shot HSE06 single point in VASP, after one in r²SCAN+rVV10, 2 runs (12 atoms): 109 to 135 s each on 8 vCPUs (AMD EPYC).", "a crystal's HSE06 single point in VASP, after one in r²SCAN+rVV10 (12 atoms): 406 s on 16 vCPUs (Intel Xeon).", "a crystal's single points in VASP, in r²SCAN+rVV10, r²SCAN, PBEsol and the LDA, with Bader's charges by critic2 (12 atoms): 176 s on 16 vCPUs (AMD EPYC).", "a crystal's HSE06 single point in VASP, after one in r²SCAN+rVV10 (12 atoms): 583 s on 32 vCPUs (AMD EPYC).", "a molecule's r²SCAN+rVV10 relaxation in VASP, and its single points in the other functionals (3 atoms): 457 s on 16 vCPUs (AMD EPYC)."]}